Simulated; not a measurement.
{"material": "Cr₂N on ZnO(0001)", "family": "contacts to zinc oxide and gallium oxide", "design": {"semiconductor": "ZnO", "face": "(0001)", "contact": "Cr2N"}, "method": "Our DFT code. The contact is strained by up to 7% to fit the semiconductor's face, in up to eight orientations. For each, the learned potential PET-MAD searches where the two crystals end and how their outer atoms lie. Cells are ranked by its interface energy plus its energy for straining 1 nm of the contact. The lowest four, of those within 0.4 J/m² of the lowest, are relaxed in r²SCAN with PAW at 480 eV. Each alternates semiconductor and contact, with no vacuum and two interfaces, which are searched separately. Unless the face is polar, its barrier is the mean of the two. The electrostatic potential in the semiconductor's middle places the bulk's HSE06 band edges against r²SCAN's Fermi level, and the result is the mean over the cells. A cell's k-mesh is shifted to leave out the zone's centre and its other high-symmetry points, so that r²SCAN's narrow gap holds the Fermi level back less. VASP supplied the edges' small steps from the k-mesh to the true extrema, and the valence edge's rise by spin–orbit coupling.", "check_against_measurements": {"summary": "This method failed its comparison with measurements on such contacts. Against published electron barriers of 28 contacts on ZnO and β-Ga₂O₃, it was 0.57 eV off (root mean square), and 0.28 eV too low on average. The difference between two contacts was 0.75 eV off, which is worse than the 0.25 eV of predicting none, as it makes barriers vary with the metal far more than measured ones do. Compounds and interface energies are unchecked. That comparison came before the search was made to favour stoichiometric faces, and a rerun of most of its cases was still worse than predicting none. The calculated gaps of ZnO and β-Ga₂O₃ are only 2.50 and 4.19 eV, against a measured 3.35 (as quoted in Allen's thesis, University of Canterbury, 2008) and 4.88 (as quoted by Mock et al., Physical Review B 96, 245205, 2017), so hole barriers are probably too low. So these values are this method's, and aren't known to be a real contact's.", "properties": {}}, "no_result": "1 of its 1 cells gave no result, as their electrons didn't reach self-consistency, their distances or energies were impossible, or their runs were lost.", "run_times": ["structure search with the learned potential PET-MAD (212 atoms): 687 s on 16 vCPUs (Intel Xeon)."]}